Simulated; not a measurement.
{"formula": "Cs2AgBiCl6", "space_group": "Fm-3m", "property": "relaxed structure and ground state", "method": {"name": "B3LYP", "program": "dft", "in_general": "The crystal is relaxed with density functional theory in a plane-wave PAW code, using B3LYP, a hybrid functional that was fitted to molecules, with a fifth of exact exchange, with spin. DFT starts from a learned potential's guess (PET-MAD or PET-OMat) where that lies near the starting structure, and from the starting structure too where the guess goes far. A few collinear magnetic orders are tried wherever a moment survives, and the relaxation keeps the starting symmetry unless such an order lowers it. All this is at 0 K, for perfectly ordered crystals, without zero-point energy, spin–orbit coupling, a Hubbard U or long-range dispersion forces. Here r²SCAN relaxes each crystal first and searches its magnetic orders. B3LYP then relaxes it again on a coarser k-mesh, and its energy is corrected to the usual mesh by the change that r²SCAN shows between the two. In HSE06, where we tested it, that leaves an error of about 2 meV per atom in an insulator, and up to 20 in a metal. Where both functionals give a crystal no moments and a gap of over 0.15 eV, and r²SCAN shows that the coarser mesh displaces its structure, that is corrected in the same way.", "caveats": ["Spin–orbit coupling, which is left out, may narrow this gap. In our tests on 266 insulators with bismuth, pooled over methods from PBE and r²SCAN to hybrids and G₀W₀, it took 0.45 eV off the gap in the median, and up to 1.7."]}, "values": {"volume_Å3_per_atom": 34.14, "density_g_per_cm3": 3.87, "formation_energy_eV_per_atom": -1.489, "band_gap_eV": 3.32, "least_direct_gap_eV": 4.23, "magnetic_order": "none"}, "structure": {"cell": {"a": 11.095}, "sites": [["Cs", "8c", 0.25, 0.25, 0.25], ["Ag", "4a", 0, 0, 0], ["Bi", "4b", 0.5, 0.5, 0.5], ["Cl", "24e", 0.2531, 0, 0]], "relaxed_in": "B3LYP", "starting_structure": "a measured one from the Crystallography Open Database", "before_relaxation": {"space_group": "Fm-3m", "cell": {"a": 10.793}, "sites": [["Cs", "8c", 0.25, 0.25, 0.25], ["Ag", "4a", 0, 0, 0], ["Bi", "4b", 0.5, 0.5, 0.5], ["Cl", "24e", 0.2522, 0, 0]]}}, "measured": ["Measured at an unlisted temperature: a = 10.793 Å (Gao et al., RSC Advances, 2024; COD 7249637). The relaxed volume is 8.6% larger. In the measured cell, the relaxed fractional coordinates put every atom within 0.01 Å of its measured place."], "notes_on_the_results": {"notes": ["Relaxed Cs₂AgBiCl₆: space group Fm-3m, 10 atoms in the primitive cell, 34.14 Å³ per atom, 3.87 g/cm³", "Neighbours: Cs has 12 Cl at 3.92 Å [CsCl₁₂ cuboctahedron]. Ag has 6 Cl at 2.81 Å [AgCl₆ octahedron]. Bi has 6 Cl at 2.74 Å [BiCl₆ octahedron]. Cl has 1 Bi at 2.74 Å, 1 Ag at 2.81 Å (Bi–Cl–Ag 180°) and 4 Cs at 3.92 Å.", "Formation energy: −1.489 eV per atom, from bcc Cs (space group Im-3m), fcc Ag (space group Fm-3m), rhombohedral Bi (space group R-3m) and Cl₂ molecules.", "Magnetism: no moments.", "r²SCAN had relaxed the crystal to 31.65 Å³ per atom.", "Band gap (B3LYP): 3.32 eV, indirect, from X to L. The least direct gap is 4.23 eV, at a point near k = (0.75, 0.5, 0.25). Spin–orbit coupling, which is left out, may narrow this gap. In our tests on 266 insulators with bismuth, pooled over methods from PBE and r²SCAN to hybrids and G₀W₀, it took 0.45 eV off the gap in the median, and up to 1.7. On this structure r²SCAN's gap is 2.36 eV, and its least direct gap is 3.22 eV. Here k is in the reciprocal axes of the conventional cell."]}, "run_times": {"this_calculation": ["r²SCAN single point, 4 runs (10 atoms): from 2 s (16 k-points) to 8 s (3×3×3 k-mesh, spin-polarised) on 4 vCPUs, summing to 20 s.", "r²SCAN relaxation (10 atoms, 3×3×3 k-mesh, 3 steps): 9 s on 4 vCPUs (Intel Xeon).", "B3LYP relaxation (10 atoms, 16 k-points, 5 steps): 44 s on 16 vCPUs (AMD EPYC).", "r²SCAN single point with band energies, 3 runs (10 atoms, 3×3×3 k-mesh): from 5 s (bands at 14 k-points) to 6 s (bands at 22 k-points) on 4 vCPUs (AMD EPYC), summing to 16 s.", "B3LYP single point with band energies (10 atoms, 3×3×3 k-mesh, bands at 3 k-points): 25 s on 16 vCPUs (AMD EPYC).", "Together these used 21 vCPU-minutes."]}}